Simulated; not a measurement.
{"material": "amorphous C₅₈H₃₇Si₅ at 2.459 g/cm³", "nominal_atomic_percent": {"C": 58.0, "H": 37.0, "Si": 5.0}, "how_its_cells_were_made": "Learned potentials (NEPs) cooled 6 melts of about 135 atoms (starting temperature 4000 K) at 8.8 to 35 K/ps, at the stated density. Of several coolings of each, the amorphous one of lowest energy was annealed by the learned potential PET-MAD. The amorphous ones were 6 from NEP89. VASP, in r²SCAN+rVV10 without spin, then relaxed each glass's atoms at 0 K. Springs hindered gas molecules from forming while it was hot. The density is an input. So fast a quench leaves far more dangling bonds than a real film has, and the composition may really crystallise or unmix.", "cells": 6, "density": {"method": "It's an input.", "g_per_cm3": 2.46}, "pressure": {"method": "The static pressure at that density, in r²SCAN+rVV10 by our DFT code.", "known_error": "It was within 1.5 GPa of VASP's in 19 films. It depends on the quench, and isn't a prediction of a deposited film's stress.", "caution": "Some of these results are doubtful; see the notes after them.", "gpa": 19.3, "notes_on_the_results": {"caution": ["At this density the quenched network is strongly compressed, so the values below aren't those of a film that is free of stress."]}}, "thermal_conductivity": {"method": "Calculated by the harmonic theory of Allen and Feldman, in r²SCAN+rVV10 without spin, by our plane-wave PAW DFT code. That relaxed each cell's atoms again at its volume, to 0.003 eV/Å, and found its force constants by perturbation theory, at 500 eV and the k-point (¼, ¼, ¼). They were interpolated to 4×4×4 wavevectors. The long-ranged forces of the Born charges are left out in every cell, and the levels there are smeared by 0.05 eV. A mode's diffusivity sums its couplings to the others by the heat flux, and we gave that sum's delta function a Gaussian's standard deviation of 2.5 to 2.6 meV, which is four spacings of the lower half of the modes. The modes have Bose–Einstein statistics, and the structure is frozen at every temperature. Anharmonicity, the long free paths of sound waves, any electrons' heat and a film's interfaces are left out.", "known_error": "It failed its check, and can read far too low. For 17 films of silicon nitride, silicon and carbon at room temperature, it gave a median 0.7 of the measured value, and 0.4 to 1.0 for eight in ten. It told them apart no better than one constant does. Hydrogenated silicon came out at a third of the measured value, and a bulk diamond-like carbon at under a tenth. Three carbon films read 0.8 to 1.5 at room temperature, and 0.4 to 0.9 at 100 K.", "numerical_tests": "In tests on ten networks' cells, more k-points moved the value at 300 K by 1% or less, and the Born charges' forces by up to 3%. Twice the atoms raised silicon's by 11%. VASP's force constants, with our own sum, agreed within about 1% in one cell.", "cautions": ["Some of these results are doubtful; see the notes after them."], "at_300_k_w_per_m_k": 1.28, "its_standard_error_over_the_cells": 0.02, "by_cell_at_300_k_w_per_m_k": {"1": 1.29, "2": 1.25, "3": 1.32, "4": 1.27, "5": 1.21, "6": 1.35}, "thermal_diffusivity_at_300_k_mm2_per_s": 0.627, "by_temperature_w_per_m_k": {"100 K": 0.385, "150 K": 0.659, "200 K": 0.903, "250 K": 1.11, "300 K": 1.28, "400 K": 1.54, "500 K": 1.72, "600 K": 1.84}, "notes_on_the_results": {"cautions": ["In every cell, halving or doubling the Gaussian changes the value at 100 K by 18 to 27%.", "Cell 6: Its response to a field was very uneven, or off by over 10% by the program's estimate, so it was run again without the field."]}}, "minimum_thermal_conductivity": {"method": "Cahill and Pohl's formula, for comparison, with the speeds of sound from Voigt's averages of VASP's r²SCAN+rVV10 elastic constants. For those a learned potential proposed how the ions follow a strain.", "known_error": "For 17 films, the value at 300 K was a median 0.75 of the measured one, and 0.55 to 1.5 for eight in ten. It told them apart no better than one constant does.", "longitudinal_and_transverse_speeds_km_per_s": [12.2, 6.84], "at_300_k_w_per_m_k": 2.0, "at_high_temperature_w_per_m_k": 4.4}, "thermodynamics": {"method": "Our harmonic sums over the same r²SCAN+rVV10 modes of our DFT code, at constant volume.", "known_error": "They weren't checked against measurements. They leave out anharmonicity, expansion, the glass transition and the configurational entropy.", "heat_capacity_j_per_g_k": {"100 K": 0.138, "150 K": 0.293, "200 K": 0.466, "250 K": 0.649, "300 K": 0.832, "400 K": 1.17, "500 K": 1.46, "600 K": 1.68}, "vibrational_entropy_at_300_k_j_per_k_and_mole_of_atoms": 4.45, "zero_point_energy_mev_per_atom": 221.0}, "vibrations": {"method": "Our sums over the same harmonic r²SCAN+rVV10 modes and Allen–Feldman diffusivities of our DFT code, with the cells pooled. A participation ratio is 1 where all atoms share a mode's energy equally.", "known_error": "They weren't checked against measurements. In four cells of various glasses, VASP's wavenumbers agreed within about 5 cm⁻¹ (root mean square). So small a cell describes the lowest band poorly, and overstates a localised mode's participation ratio.", "columns": ["per cent of the modes", "their mean diffusivity in mm²/s", "per cent of the conductivity at 300 K", "their mean participation ratio at Γ"], "by_wavenumber_per_cm": {"0 to 200": [2.6, 1.587, 21.8, 0.19], "200 to 400": [9.6, 0.801, 35.3, 0.28], "400 to 600": [11.4, 0.595, 23.5, 0.37], "600 to 800": [11.6, 0.436, 11.8, 0.35], "800 to 1000": [11.3, 0.284, 4.6, 0.3], "1000 to 1200": [13.7, 0.182, 2.0, 0.29], "1200 to 1400": [17.4, 0.11, 0.8, 0.23], "1400 to 1600": [8.4, 0.044, 0.1, 0.09], "1600 to 1800": [1.7, 0.024, 0.0, 0.03], "2000 to 2200": [0.1, 0.0, 0.0, 0.01], "2200 to 2400": [0.3, 0.001, 0.0, 0.01], "2800 to 3000": [1.0, 0.003, 0.0, 0.01], "3000 to 3200": [6.8, 0.004, 0.0, 0.01], "3200 to 3400": [3.8, 0.002, 0.0, 0.01], "3400 to 3600": [0.2, 0.0, 0.0, 0.01]}}, "run_times": ["r²SCAN+rVV10 relaxation, perturbation theory and Allen–Feldman sums in our DFT code, 6 runs (134 to 136 atoms): 417 to 579 s each on 16 vCPUs (AMD EPYC).", "r²SCAN+rVV10 relaxation, perturbation theory with a field and Allen–Feldman sums in our DFT code (135 atoms): 566 s on 16 vCPUs (AMD EPYC)."]}